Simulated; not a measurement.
{"material": "Au(111) on Ta-ended Ta₂N(10−11) (ε-Fe₂N structure)", "family": "metal films on conducting carbides and nitrides", "design": {"metal": "Au(111)", "substrate": "Ta2N(10-11):Ta"}, "interface": "Au(111) on Ta-ended Ta₂N(10−11) (ε-Fe₂N structure)", "metal_structure": "fcc", "model": "A clean film on a clean face, at 0 K. It is strained to a common cell with at least six of its atoms to a layer, and never to a smaller one or a multiple of that, even where the two lattices match, so it usually meets the face at many different sites. The work of adhesion is the work to part them, or twice the metal's surface energy if that is less. The contact angle follows from it by the Young–Dupré equation.", "method": "r²SCAN+rVV10 with PAW at 450 eV, in the DFT code. The learned potential PET-MAD searched for the face's reconstruction and the film's placing, and DFT relaxed the lowest that it found, with the ceramic's lower half held and the film's outer layers rigid. There is no dipole correction. Each material's crystal and surface energy, and an insulator's band edges, were calculated once beforehand, and aren't among this design's timed runs.", "check_against_measurements": {"summary": "The work of adhesion was compared with published wetting, mostly read at second hand (Samsonov 1980, Xiao 1996, Nicholas 1998, Frage 2002, and others). Nearly all is of liquid drops, whose works were divided by 0.78, the median ratio of the liquids' measured tensions to the calculated surface energies. Only six pairs on these crystals were scored, too few for a verdict. Changes between Ag, Cu, Co and Ni on TiN were 0.89 J/m² off, against 1.68 for predicting none. The one change of substrate was 2.7 J/m² off, against a single doubtful angle for Co on ZrN, so the least change is supported only for a change of metal. On TiN and TiC, Ag, Cu, Co and Sn came out 0.5 to 1.2 J/m² too high. Pairs that reacted in the laboratory or were disputed were left out, though some are allowed here, such as Co on TiC. The angle was not scored, and the height is unchecked. Those six are all on the rock salt structure. Two that were found later, Cu on Mo₂C and Ag on Ti₂SnC, were missed by 0.1 and 0.2 J/m². The second was calculated to wet fully, so its value is just twice silver's surface energy. The other structures are unchecked, as are films of Sb, Bi and compounds.", "properties": {"work of adhesion": {"bar": "missed, with an error in a change of 1.30 J/m² where at most 0.45 was allowed, on 4 independent changes where 8 were needed", "least_change_taken_as_resolved": "1.5 J/m²"}}}, "warnings": ["This face's ending names its highest atoms, or an ionic crystal's highest cation, which needn't make up its whole outer plane."], "caution": "Some of these results are doubtful; see the notes after them.", "work_of_adhesion_J_per_m2": 2.45, "work_to_part_J_per_m2": 4.14, "work_to_part_before_sides_relax_J_per_m2": 5.1, "work_to_part_by_PET_MAD_J_per_m2": 3.41, "given_back_as_sides_relax_J_per_m2": {"film": 0.83, "ceramic": 0.12}, "contact_angle_degrees": 0, "metal_surface_energy_J_per_m2": 1.22, "ceramic_surface_energy_mean_of_both_faces_J_per_m2": 3.28, "first_layer_above_highest_ceramic_atom_angstrom": 1.67, "first_layer_to_nearest_ceramic_atom": {"Au–Ta": {"least_angstrom": 2.66, "mean_angstrom": 2.92, "film_atoms": 10, "film_atoms_near_the_least": 9, "near_means_within_angstrom": 0.35}, "Au–N": {"least_angstrom": 3.33, "mean_angstrom": 3.76, "film_atoms": 10, "film_atoms_near_the_least": 6, "near_means_within_angstrom": 0.35}}, "in_the_top_angstrom_of_a_cell_of_the_bare_face": "3 Ta", "area_angstrom2": 70.9, "film_principal_strains": [0.0375, -0.0611], "angle_as_laid_between_film_shortest_in_plane_bond_and_face_shortest_repeat_degrees": 13.0, "k_mesh": [4, 3, 1], "crystals": ["Ta₂N is indexed in P-31m, with a = 5.279 Å, c = 4.921 Å, as DFT relaxed it. It started from the Materials Project's entry mp-1079438, which PET-MAD relaxed first."], "structure_relaxed_by_PET_MAD": {"cell_angstrom": [[5.286, 4.913, 0.0], [-9.147, 4.913, 0.0], [0.0, 0.0, 29.589]], "elements": ["Ta", "Ta", "Ta", "Ta", "Ta", "Ta", "N", "N", "Ta", "Ta", "N", "N", "Ta", "Ta", "N", "N", "Ta", "Ta", "Ta", "Ta", "Ta", "Ta", "Ta", "Ta", "N", "N", "Ta", "Ta", "N", "N", "Ta", "Ta", "N", "N", "Ta", "Ta", "Ta", "Ta", "Ta", "Ta", "Ta", "Ta", "N", "N", "Ta", "Ta", "N", "N", "Ta", "Ta", "N", "N", "Ta", "Ta", "Au", "Au", "Au", "Au", "Au", "Au", "Au", "Au", "Au", "Au", "Au", "Au", "Au", "Au", "Au", "Au", "Au", "Au", "Au", "Au", "Au", "Au", "Au", "Au", "Au", "Au", "Au", "Au", "Au", "Au", "Au", "Au", "Au", "Au", "Au", "Au", "Au", "Au", "Au", "Au"], "positions_angstrom": [[-2.126, 3.117, 14.792], [-4.071, 8.034, 14.776], [-4.776, 2.743, 14.036], [2.417, 2.732, 14.043], [-1.85, 5.872, 13.741], [0.083, 0.971, 13.732], [0.234, 5.761, 13.366], [-6.984, 5.754, 13.354], [2.338, 5.721, 12.986], [-4.883, 5.722, 12.982], [-1.442, 2.288, 12.914], [-3.374, 7.196, 12.907], [-1.934, 8.742, 12.648], [0.002, 3.833, 12.659], [-5.055, 3.72, 12.21], [2.162, 3.72, 12.212], [-2.876, 3.608, 11.969], [-4.814, 8.516, 11.965], [0.003, 6.66, 11.366], [-7.213, 6.662, 11.362], [-0.943, 1.536, 10.911], [-2.875, 6.447, 10.909], [-5.246, 4.557, 10.255], [1.97, 4.558, 10.257], [-3.102, 4.453, 9.996], [4.115, 4.453, 9.996], [-2.895, 9.261, 9.728], [-0.965, 4.348, 9.728], [0.506, 5.871, 9.438], [-6.71, 5.871, 9.438], [-3.318, 2.492, 9.107], [-5.249, 7.405, 9.107], [-1.193, 2.412, 8.883], [-3.124, 7.325, 8.883], [-0.985, 7.188, 8.646], [0.946, 2.275, 8.646], [3.951, 5.369, 8.083], [-3.265, 5.369, 8.083], [0.833, 5.086, 7.452], [-6.384, 5.086, 7.452], [-1.4, 3.26, 6.89], [-3.331, 8.173, 6.89], [-1.196, 8.068, 6.614], [0.734, 3.155, 6.614], [-4.347, 3.144, 6.505], [2.87, 3.144, 6.505], [-2.792, 4.616, 6.042], [4.425, 4.616, 6.042], [-1.303, 6.143, 5.957], [0.628, 1.229, 5.957], [0.75, 6.242, 5.5], [-6.467, 6.242, 5.5], [2.795, 5.922, 5.64], [-4.422, 5.922, 5.64], [0.41, 3.17, 15.711], [-2.116, 0.254, 15.565], [3.048, 2.486, 16.683], [-4.146, 2.613, 16.694], [1.274, 4.951, 17.699], [-4.045, 5.24, 15.582], [-6.801, 3.137, 15.66], [-1.36, 5.214, 16.564], [-8.502, 5.254, 16.492], [-3.447, 7.434, 17.518], [1.061, 2.355, 18.785], [0.966, -0.313, 19.348], [3.705, 1.914, 19.412], [-1.493, 2.191, 17.546], [-1.822, -0.022, 19.335], [-3.358, 5.064, 18.964], [-3.626, 2.329, 19.428], [-0.82, 4.242, 19.385], [-5.872, 4.66, 17.764], [-6.455, 2.227, 19.174], [3.572, 3.274, 21.722], [2.372, 0.818, 21.722], [1.172, -1.639, 21.722], [0.685, 3.274, 21.722], [-0.515, 0.818, 21.722], [-1.002, 5.731, 21.722], [-2.202, 3.274, 21.722], [-3.401, 0.818, 21.722], [-3.889, 5.731, 21.722], [-5.088, 3.274, 21.722], [0.847, 1.636, 24.089], [-0.352, -0.82, 24.089], [3.734, 1.636, 24.089], [-2.039, 1.636, 24.089], [2.047, 4.093, 24.089], [-3.726, 4.093, 24.089], [-4.926, 1.636, 24.089], [-0.84, 4.093, 24.089], [-6.613, 4.093, 24.089], [-2.527, 6.55, 24.089]]}, "structure_relaxed_by_DFT": {"cell_angstrom": [[5.286, 4.913, 0.0], [-9.147, 4.913, 0.0], [0.0, 0.0, 29.589]], "elements": ["Ta", "Ta", "Ta", "Ta", "Ta", "Ta", "N", "N", "Ta", "Ta", "N", "N", "Ta", "Ta", "N", "N", "Ta", "Ta", "Ta", "Ta", "Ta", "Ta", "Ta", "Ta", "N", "N", "Ta", "Ta", "N", "N", "Ta", "Ta", "N", "N", "Ta", "Ta", "Ta", "Ta", "Ta", "Ta", "Ta", "Ta", "N", "N", "Ta", "Ta", "N", "N", "Ta", "Ta", "N", "N", "Ta", "Ta", "Au", "Au", "Au", "Au", "Au", "Au", "Au", "Au", "Au", "Au", "Au", "Au", "Au", "Au", "Au", "Au", "Au", "Au", "Au", "Au", "Au", "Au", "Au", "Au", "Au", "Au", "Au", "Au", "Au", "Au", "Au", "Au", "Au", "Au", "Au", "Au", "Au", "Au", "Au", "Au"], "positions_angstrom": [[-2.116, 3.136, 14.735], [-4.054, 8.06, 14.721], [-4.773, 2.795, 14.033], [2.43, 2.781, 14.036], [-1.816, 5.878, 13.702], [0.119, 0.979, 13.699], [0.239, 5.78, 13.347], [-6.976, 5.772, 13.34], [2.344, 5.728, 12.972], [-4.871, 5.724, 12.974], [-1.424, 2.283, 12.902], [-3.355, 7.196, 12.895], [-1.916, 8.735, 12.586], [0.014, 3.821, 12.596], [-5.064, 3.722, 12.186], [2.152, 3.72, 12.192], [-2.884, 3.605, 11.929], [-4.82, 8.515, 11.926], [0.028, 6.655, 11.349], [-7.188, 6.658, 11.345], [-0.937, 1.528, 10.896], [-2.87, 6.441, 10.895], [-5.248, 4.555, 10.24], [1.969, 4.556, 10.244], [-3.102, 4.453, 9.996], [4.115, 4.453, 9.996], [-2.895, 9.261, 9.728], [-0.965, 4.348, 9.728], [0.506, 5.871, 9.438], [-6.71, 5.871, 9.438], [-3.318, 2.492, 9.107], [-5.249, 7.405, 9.107], [-1.193, 2.412, 8.883], [-3.124, 7.325, 8.883], [-0.985, 7.188, 8.646], [0.946, 2.275, 8.646], [3.951, 5.369, 8.083], [-3.265, 5.369, 8.083], [0.833, 5.086, 7.452], [-6.384, 5.086, 7.452], [-1.4, 3.26, 6.89], [-3.331, 8.173, 6.89], [-1.196, 8.068, 6.614], [0.734, 3.155, 6.614], [-4.347, 3.144, 6.505], [2.87, 3.144, 6.505], [-2.792, 4.616, 6.042], [4.425, 4.616, 6.042], [-1.303, 6.143, 5.957], [0.628, 1.229, 5.957], [0.75, 6.242, 5.5], [-6.467, 6.242, 5.5], [2.795, 5.922, 5.64], [-4.422, 5.922, 5.64], [0.4, 3.0, 15.768], [-2.047, 0.281, 15.518], [3.059, 2.57, 16.678], [-4.11, 2.712, 16.676], [1.281, 5.016, 17.529], [-3.999, 5.294, 15.552], [-6.818, 2.927, 15.731], [-1.348, 5.134, 16.553], [-8.507, 5.196, 16.487], [-3.501, 7.491, 17.568], [1.076, 2.497, 18.772], [0.959, -0.185, 19.263], [3.671, 1.845, 19.321], [-1.511, 2.158, 17.587], [-1.847, -0.085, 19.222], [-3.4, 5.024, 18.801], [-3.679, 2.306, 19.333], [-0.835, 4.35, 19.236], [-5.932, 4.72, 17.599], [-6.472, 2.322, 19.108], [3.583, 3.27, 21.561], [2.383, 0.813, 21.561], [1.183, -1.643, 21.561], [0.696, 3.27, 21.561], [-0.504, 0.813, 21.561], [-0.991, 5.726, 21.561], [-2.191, 3.27, 21.561], [-3.39, 0.813, 21.561], [-3.878, 5.726, 21.561], [-5.077, 3.27, 21.561], [0.858, 1.632, 23.929], [-0.341, -0.824, 23.929], [3.745, 1.632, 23.929], [-2.028, 1.632, 23.929], [2.058, 4.089, 23.929], [-3.715, 4.089, 23.929], [-4.915, 1.632, 23.929], [-0.829, 4.089, 23.929], [-6.602, 4.089, 23.929], [-2.516, 6.545, 23.929]]}, "work_of_adhesion_is_capped": "The calculated work to part is larger than the metal's own work of cohesion, so the work of adhesion is the latter. The work to part is the interface's, and a margin of under about 0.1 J/m² doesn't settle which would break first.", "notes_on_the_results": {"warnings": ["The first layer's atoms have moved sideways against one another by 0.7 Å in rms, so that layer has turned or rearranged under the rest of the film, and the results are for that structure. In PET-MAD this placing takes 3.41 J/m² to part, against a median of 3.30 for all 16.", "Relaxed from where they part, the two sides would give 4.62 J/m². The work to part is less, since a side lies lower when it's relaxed as it was first made.", "In every placing that PET-MAD tried, some atom left its layer, so this interface is not abrupt."]}, "run_times": ["search of a film's placings with PET-MAD (94 atoms): 133 s on 16 vCPUs (AMD EPYC).", "r²SCAN+rVV10 relaxation of a slab, 5 runs (40 to 94 atoms): 48 to 1,253 s each on 16 vCPUs (AMD EPYC)."]}